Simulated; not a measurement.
{"formula": "AgAl", "space_group": "P-6m2", "property": "Bader charges", "method": {"name": "r²SCAN, with Bader's analysis of the density", "program": "our DFT code", "known_error": "In our tests on over 100 crystals, our DFT code's and VASP's mean charges of an element differed by 0.01 e in the median, and by about 0.3 e at most, in perchlorates, where our DFT code's match a calculation with all the electrons."}, "notes": ["A Bader charge is not an oxidation state: in a salt it's usually smaller, and in an alloy it also counts how the atoms share the space.", "Our own script averages the atoms' charges, and gives any maximum of the density on a bond between two like atoms of a non-metal or metalloid to those atoms.", "Electrons between the atoms, as in an electride, count as an atom's unless the density has a maximum there."], "values": {"mean_charges_e": {"Ag": -0.67, "Al": 0.67}, "mean_basin_volumes_Å3": {"Ag": 19.5, "Al": 13.3}}, "structure": {"cell": {"a": 2.926, "c": 4.428}, "sites": [["Ag", "1a", 0, 0, 0], ["Al", "1d", "1/3", "2/3", 0.5]], "relaxed_in": "r²SCAN", "starting_structure": "a calculated one from the Materials Project"}, "ground_state": {"method": "r²SCAN", "program": "our DFT code", "energy_above_hull_meV_per_atom": 22, "magnetic_order": "none"}, "notes_on_the_results": {"notes": ["The remaining notes are on the crystal's structure and ground state.", "Another structure of this formula, one from Alexandria in space group Pmmn, lies 22 meV per atom below the crystal."]}, "run_times": {"this_property": ["Our DFT code, r²SCAN single point with Bader charges (2 atoms, 7,935 k-points): 16 s on 4 vCPUs (Intel Xeon)."]}}